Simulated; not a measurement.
{"material": "RuAl on 6H-SiC(0001)", "family": "contacts to silicon carbide", "design": {"semiconductor": "6H-SiC", "face": "(0001)", "contact": "RuAl"}, "name": "RuAl on 6H-SiC(0001)", "semiconductor": "6H-SiC", "semiconductor_face": "(0001)", "contact": "RuAl", "contact_structure": "CsCl type", "contact_space_group": "Pm-3m", "spin": "none, so any magnetic order is left out", "terminating_element": null, "segregated_element": null, "method": "Periodic cells of alternating semiconductor and contact, each with two interfaces and its own orientation of the contact, which takes the strain. The learned potential PET-MAD chose each cell's endings and arrangement. Our DFT code then relaxed all but the semiconductor's middle in r²SCAN (PAW, 480 eV). A barrier joins r²SCAN's Fermi level to the bulk's HSE06 band edges through the electrostatic potential in that middle, with spin–orbit coupling in the valence edge. It is the named face's, and the interface energy is the mean of that face's and the opposite one's. The interface energy is against the bulk semiconductor and the strained contact, whose strain energy is the learned potential's, at the chemical potentials given, which are in the middle of any range that is left free, and against the pure element for any added atoms. That with no reservoir has each cell at the potentials that favour it least, of those that the two crystals allow. A relaxation has settled once its forces are under 0.12 eV/Å and the next step promises under 0.03 eV, or once they are under 0.35 eV/Å and two steps have gained under 0.03 eV.", "check_against_measurements": {"summary": "This method failed its comparison with measurements on such contacts. Against 8 published barriers of cleanly laid or reacted contacts on bare 6H-SiC, it was 0.39 eV off (root mean square), and 0.18 eV too high on average. Seven more, on oxygen-covered 3C-SiC, were 0.71 eV too low. Over all 15, the difference between two contacts was 0.51 eV off, which is worse than the 0.41 eV of predicting none, and had the right sign in only 12 of 23 pairs that differ by 0.2 eV or more. Most compounds, and interface energies, are unchecked. The calculated gaps are 0.11 to 0.14 eV under the measured ones in Hara's thesis (Kyoto University). So these values are this method's, and aren't known to be a real contact's.", "properties": {}}, "notes": ["with one cell, the barrier is that of the arrangement found, and another search could give a different one", "on this polar face the barrier is rough, as the potential's slope in the semiconductor's middle is followed in a straight line to the face", "every interface is clean and at 0 K; the search lets the outer 3 to 4 Å of each crystal mix, which for a reactive metal can take up most or all of the contact, as that may be only 11 Å thick", "the search is short and can miss the lowest arrangement, and the barriers have no image lowering or band bending", "the k-mesh is shifted to leave out the zone's centre, so states at a band's very edge aren't sampled; a negative barrier means that the Fermi level lies in the band, and its size is rough", "VASP supplied the band edges' small steps from the k-mesh to the true extrema, and the spin–orbit shift", "the search could add or remove outer atoms, so the element that meets the contact needn't be the one that usually ends this face"], "electron_barrier_eV": 1.34, "hole_barrier_eV": 1.57, "hse06_band_gap_eV": 2.91, "interface_energy_J_per_m2": 2.15, "interface_energy_with_no_reservoir_J_per_m2": 2.4, "values_are": "means over the cells", "cells_without_a_result": 0, "barrier_standard_error_eV": 0.27, "barrier_standard_error_is": "from the 0.27 eV by which such a contact's cells usually scatter", "chemical_potentials_against_the_elements_eV": {"Si": -0.36, "C": -0.36, "Ru": -0.71, "Al": -0.71}, "cells": [{"contact_face": "(111)", "contact_strains_percent": [-3.5, -3.5], "area_angstrom2": 57.4, "formula": "C56Al28Ru28Si61", "electron_barrier_eV": 1.34, "hole_barrier_eV": 1.57, "interface_energy_J_per_m2": 2.15, "rough_electron_barrier_at_the_opposite_face_eV": 1.99, "k_mesh": [4, 4, 1], "largest_force_eV_per_angstrom": 0.234, "relaxation_settled": true, "thickest_mixed_layer_angstrom": 0.0, "contact_atoms": 56, "contact_atoms_over_3.6_angstrom_from_the_semiconductors": 36, "structure_from_the_learned_potential": {"lattice_angstrom": [[-1.538, 7.993, 0.0], [-6.153, -5.329, 0.0], [1.542, 2.664, 34.319]], "species": ["Al", "Al", "Al", "Al", "Ru", "Ru", "Ru", "Ru", "Al", "Al", "Al", "Al", "Ru", "Ru", "Ru", "Ru", "Si", "Si", "Si", "Si", "Si", "C", "C", "C", "C", "C", "C", "C", "Si", "Si", "Si", "Si", "Si", "Si", "Si", "C", "C", "C", "C", "C", "C", "C", "Si", "Si", "Si", "Si", "Si", "Si", "Si", "C", "C", "C", "C", "C", "C", "C", "Si", "Si", "Si", "Si", "Si", "Si", "Si", "C", "C", "C", "C", "C", "C", "C", "Si", "Si", "Si", "Si", "Si", "Si", "Si", "C", "C", "C", "C", "C", "C", "C", "Si", "Si", "Si", "Si", "Si", "Si", "Si", "C", "C", "C", "C", "C", "C", "C", "Si", "Si", "Si", "Si", "Si", "Si", "Si", "C", "C", "C", "C", "C", "C", "C", "Si", "Si", "Si", "Si", "Si", "Si", "Si", "C", "C", "C", "C", "C", "C", "C", "Si", "Si", "Si", "Si", "Si", "Si", "Si", "Al", "Al", "Al", "Ru", "Al", "Ru", "Ru", "Ru", "Al", "Al", "Al", "Al", "Ru", "Ru", "Ru", "Ru", "Al", "Al", "Al", "Al", "Ru", "Ru", "Ru", "Ru", "Al", "Al", "Al", "Al", "Ru", "Ru", "Ru", "Ru", "Al", "Al", "Al", "Al", "Ru", "Ru", "Ru", "Ru"], "cartesian_positions_angstrom": [[-6.151, -5.332, -13.189], [-3.835, 1.322, -13.178], [-6.918, -1.323, -13.179], [-3.086, -2.672, -13.178], [-3.074, 3.55, -12.204], [-6.13, 0.904, -12.198], [-2.299, -0.475, -12.195], [-5.41, -3.103, -12.197], [-4.614, -0.891, -11.695], [-2.334, 5.751, -11.437], [-5.351, 3.092, -11.438], [-1.541, 1.807, -11.437], [-6.152, -5.331, -10.552], [-3.253, -2.758, -10.208], [-6.914, -1.136, -10.209], [-3.68, 1.224, -10.208], [-3.077, 3.554, -9.848], [-6.074, 1.145, -9.722], [-2.124, -0.644, -9.722], [-5.649, -3.169, -9.722], [-4.616, -0.888, -9.319], [-1.522, 4.411, -7.957], [-3.112, 1.774, -7.956], [-4.6, 4.47, -7.959], [-6.174, 1.71, -7.879], [-6.089, -3.538, -7.88], [-1.587, -0.839, -7.879], [-4.616, -0.888, -7.538], [-4.633, 2.665, -7.341], [-3.069, 5.342, -7.34], [-1.533, 2.649, -7.34], [-6.155, -5.331, -7.311], [-4.565, -2.696, -7.164], [-6.207, -0.03, -7.164], [-3.077, 0.059, -7.163], [-4.607, -2.688, -5.289], [-6.179, 0.003, -5.288], [-3.062, 0.02, -5.288], [-4.622, 2.669, -5.39], [-0.001, -0.001, -5.38], [-1.54, 2.658, -5.39], [-3.072, 5.331, -5.39], [-6.162, -3.563, -4.732], [-1.553, 4.432, -4.728], [-4.616, -0.888, -4.715], [-6.159, 1.787, -4.732], [-1.527, -0.89, -4.732], [-3.078, 1.794, -4.728], [-4.601, 4.433, -4.728], [-6.153, -3.553, -2.831], [-1.538, 4.441, -2.831], [-4.615, -0.888, -2.831], [-6.153, 1.776, -2.831], [-1.538, -0.888, -2.831], [-3.077, 1.776, -2.831], [-4.615, 4.441, -2.831], [-1.538, 0.888, -2.204], [-3.077, 3.553, -2.204], [-6.153, -1.776, -2.204], [-1.538, 6.217, -2.204], [-3.077, -1.776, -2.204], [-4.615, 0.888, -2.204], [-6.153, 3.553, -2.204], [-1.538, 0.888, -0.317], [-3.077, 3.553, -0.317], [-6.153, -1.776, -0.317], [-1.538, 6.217, -0.317], [-3.077, -1.776, -0.317], [-4.615, 0.888, -0.317], [-6.153, 3.553, -0.317], [-4.615, -2.664, 0.314], [-6.153, 0.0, 0.314], [-3.077, 0.0, 0.314], [-4.615, 2.664, 0.314], [0.0, 0.0, 0.314], [-1.538, 2.664, 0.314], [-3.077, 5.329, 0.314], [-4.615, -2.664, 2.206], [-6.153, 0.0, 2.206], [-3.077, 0.0, 2.206], [-4.615, 2.664, 2.206], [0.0, 0.0, 2.206], [-1.538, 2.664, 2.206], [-3.077, 5.329, 2.206], [-1.538, 0.888, 2.831], [-3.077, 3.553, 2.831], [-6.153, -1.776, 2.831], [-1.538, 6.217, 2.831], [-3.077, -1.776, 2.831], [-4.615, 0.888, 2.831], [-6.153, 3.553, 2.831], [-1.546, 0.881, 4.717], [-3.066, 3.551, 4.717], [-6.159, -1.776, 4.722], [-1.539, 6.218, 4.729], [-3.074, -1.77, 4.722], [-4.618, 0.899, 4.717], [-6.15, 3.549, 4.722], [-6.162, -3.565, 5.331], [-1.54, 4.445, 5.366], [-4.622, -0.873, 5.331], [-6.157, 1.774, 5.366], [-1.534, -0.889, 5.366], [-3.077, 1.777, 5.351], [-4.599, 4.44, 5.331], [-4.589, 4.445, 7.205], [-6.164, -3.574, 7.205], [-4.63, -0.866, 7.205], [-3.077, 1.778, 7.25], [-6.156, 1.764, 7.271], [-1.549, 4.451, 7.271], [-1.526, -0.883, 7.272], [-4.615, -2.663, 7.723], [-1.522, 2.668, 7.858], [-3.084, -0.014, 7.859], [-4.626, 2.68, 7.858], [-6.165, -0.016, 7.927], [-7.672, 2.665, 7.927], [-3.086, 5.348, 7.929], [-4.616, -2.664, 9.524], [-4.623, 2.698, 9.756], [-1.51, 2.654, 9.757], [-3.104, -0.018, 9.758], [-6.184, -0.074, 9.869], [-7.616, 2.677, 9.87], [-3.128, 5.392, 9.872], [-3.08, 1.78, 10.222], [-4.582, -1.032, 10.38], [-6.047, -3.452, 10.38], [-4.759, 4.485, 10.38], [-6.025, 1.686, 10.553], [-1.682, 4.374, 10.557], [-1.527, -0.726, 10.559], [-3.741, 5.674, 12.432], [-7.047, 3.068, 12.434], [-6.118, -0.764, 12.436], [-4.607, -2.67, 12.548], [-3.071, 1.767, 12.61], [-5.415, 1.416, 13.063], [-1.589, -0.081, 13.066], [-2.21, 3.978, 13.066], [-3.87, -0.462, 14.091], [-0.738, 2.195, 14.092], [-4.604, 3.579, 14.094], [-1.532, 6.212, 14.103], [-3.859, 5.759, 14.902], [-6.913, 3.126, 14.903], [-6.129, -0.906, 14.904], [-3.07, 1.771, 14.984], [-2.3, 3.996, 15.856], [-5.382, 1.328, 15.856], [-1.529, -0.009, 15.856], [-4.608, -2.669, 15.873], [-3.84, -0.457, 16.718], [-0.754, 2.221, 16.718], [-4.616, 3.553, 16.719], [-1.531, 6.213, 16.701], [-3.07, 1.772, 17.608], [-6.147, -0.891, 17.616], [-3.838, 5.768, 17.615], [-6.917, 3.103, 17.616], [-4.608, -2.669, 18.511], [-1.529, -0.006, 18.496], [-5.38, 1.327, 18.496], [-2.3, 3.996, 18.497], [-3.844, -0.457, 19.379], [-0.752, 2.218, 19.379], [-4.614, 3.556, 19.379], [-1.532, 6.213, 19.362], [-6.918, 3.097, 20.298], [-3.831, 5.772, 20.298], [-6.153, -0.887, 20.298], [-3.069, 1.773, 20.221]]}, "structure_relaxed_in_r2scan": {"lattice_angstrom": [[-1.538, 7.993, 0.0], [-6.153, -5.329, 0.0], [1.529, 2.636, 34.375]], "species": ["Al", "Al", "Al", "Al", "Ru", "Ru", "Ru", "Ru", "Al", "Al", "Al", "Al", "Ru", "Ru", "Ru", "Ru", "Si", "Si", "Si", "Si", "Si", "C", "C", "C", "C", "C", "C", "C", "Si", "Si", "Si", "Si", "Si", "Si", "Si", "C", "C", "C", "C", "C", "C", "C", "Si", "Si", "Si", "Si", "Si", "Si", "Si", "C", "C", "C", "C", "C", "C", "C", "Si", "Si", "Si", "Si", "Si", "Si", "Si", "C", "C", "C", "C", "C", "C", "C", "Si", "Si", "Si", "Si", "Si", "Si", "Si", "C", "C", "C", "C", "C", "C", "C", "Si", "Si", "Si", "Si", "Si", "Si", "Si", "C", "C", "C", "C", "C", "C", "C", "Si", "Si", "Si", "Si", "Si", "Si", "Si", "C", "C", "C", "C", "C", "C", "C", "Si", "Si", "Si", "Si", "Si", "Si", "Si", "C", "C", "C", "C", "C", "C", "C", "Si", "Si", "Si", "Si", "Si", "Si", "Si", "Al", "Al", "Al", "Ru", "Al", "Ru", "Ru", "Ru", "Al", "Al", "Al", "Al", "Ru", "Ru", "Ru", "Ru", "Al", "Al", "Al", "Al", "Ru", "Ru", "Ru", "Ru", "Al", "Al", "Al", "Al", "Ru", "Ru", "Ru", "Ru", "Al", "Al", "Al", "Al", "Ru", "Ru", "Ru", "Ru"], "cartesian_positions_angstrom": [[-6.163, -5.315, -13.177], [-3.848, 1.35, -13.212], [-6.921, -1.311, -13.205], [-3.082, -2.654, -13.204], [-3.076, 3.566, -12.185], [-6.137, 0.912, -12.202], [-2.321, -0.442, -12.212], [-5.404, -3.087, -12.215], [-4.623, -0.883, -11.729], [-2.355, 5.784, -11.503], [-5.358, 3.092, -11.494], [-1.527, 1.826, -11.513], [-6.16, -5.312, -10.468], [-3.298, -2.76, -10.233], [-6.922, -1.077, -10.219], [-3.626, 1.221, -10.209], [-3.09, 3.562, -9.829], [-5.992, 1.182, -9.72], [-2.128, -0.741, -9.721], [-5.73, -3.108, -9.725], [-4.61, -0.877, -9.327], [-1.518, 4.416, -7.938], [-3.106, 1.767, -7.936], [-4.599, 4.466, -7.945], [-6.162, 1.725, -7.878], [-6.106, -3.537, -7.881], [-1.574, -0.855, -7.878], [-4.614, -0.89, -7.551], [-4.619, 2.667, -7.316], [-3.066, 5.33, -7.315], [-1.54, 2.655, -7.315], [-6.152, -5.33, -7.303], [-4.57, -2.696, -7.168], [-6.2, -0.025, -7.162], [-3.072, 0.05, -7.161], [-4.607, -2.689, -5.297], [-6.176, 0.004, -5.293], [-3.06, 0.016, -5.293], [-4.618, 2.666, -5.381], [0.001, -0.001, -5.379], [-1.538, 2.66, -5.38], [-3.073, 5.33, -5.381], [-6.16, -3.562, -4.726], [-1.552, 4.434, -4.723], [-4.615, -0.89, -4.712], [-6.157, 1.787, -4.726], [-1.526, -0.891, -4.725], [-3.074, 1.79, -4.723], [-4.603, 4.43, -4.723], [-6.153, -3.553, -2.831], [-1.538, 4.441, -2.831], [-4.615, -0.888, -2.831], [-6.153, 1.776, -2.831], [-1.538, -0.888, -2.831], [-3.077, 1.776, -2.831], [-4.615, 4.441, -2.831], [-1.538, 0.888, -2.204], [-3.077, 3.553, -2.204], [-6.153, -1.776, -2.204], [-1.538, 6.217, -2.204], [-3.077, -1.776, -2.204], [-4.615, 0.888, -2.204], [-6.153, 3.553, -2.204], [-1.538, 0.888, -0.317], [-3.077, 3.553, -0.317], [-6.153, -1.776, -0.317], [-1.538, 6.217, -0.317], [-3.077, -1.776, -0.317], [-4.615, 0.888, -0.317], [-6.153, 3.553, -0.317], [-4.615, -2.664, 0.314], [-6.153, 0.0, 0.314], [-3.077, 0.0, 0.314], [-4.615, 2.664, 0.314], [0.0, 0.0, 0.314], [-1.538, 2.664, 0.314], [-3.077, 5.329, 0.314], [-4.615, -2.664, 2.206], [-6.153, 0.0, 2.206], [-3.077, 0.0, 2.206], [-4.615, 2.664, 2.206], [0.0, 0.0, 2.206], [-1.538, 2.664, 2.206], [-3.077, 5.329, 2.206], [-1.538, 0.888, 2.831], [-3.077, 3.553, 2.831], [-6.153, -1.776, 2.831], [-1.538, 6.217, 2.831], [-3.077, -1.776, 2.831], [-4.615, 0.888, 2.831], [-6.153, 3.553, 2.831], [-1.542, 0.884, 4.717], [-3.064, 3.551, 4.717], [-6.155, -1.776, 4.723], [-1.536, 6.22, 4.73], [-3.071, -1.77, 4.724], [-4.614, 0.9, 4.718], [-6.146, 3.55, 4.722], [-6.157, -3.564, 5.328], [-1.536, 4.446, 5.359], [-4.617, -0.872, 5.329], [-6.151, 1.774, 5.362], [-1.531, -0.885, 5.362], [-3.073, 1.778, 5.35], [-4.596, 4.44, 5.329], [-4.586, 4.444, 7.204], [-6.154, -3.571, 7.202], [-4.618, -0.865, 7.203], [-3.07, 1.781, 7.252], [-6.144, 1.767, 7.272], [-1.542, 4.449, 7.266], [-1.522, -0.876, 7.271], [-4.606, -2.66, 7.725], [-1.511, 2.666, 7.858], [-3.079, -0.007, 7.868], [-4.614, 2.683, 7.869], [-6.155, -0.017, 7.912], [-7.662, 2.668, 7.917], [-3.081, 5.351, 7.911], [-4.602, -2.657, 9.524], [-4.604, 2.699, 9.772], [-1.49, 2.659, 9.752], [-3.093, -0.002, 9.773], [-6.168, -0.063, 9.855], [-7.61, 2.68, 9.865], [-3.115, 5.391, 9.854], [-3.049, 1.8, 10.26], [-4.576, -1.022, 10.38], [-6.031, -3.45, 10.378], [-4.744, 4.489, 10.38], [-6.022, 1.694, 10.553], [-1.656, 4.39, 10.528], [-1.52, -0.746, 10.547], [-3.757, 5.662, 12.453], [-7.079, 3.067, 12.44], [-6.109, -0.761, 12.44], [-4.629, -2.69, 12.546], [-3.147, 1.742, 12.641], [-5.471, 1.417, 13.105], [-1.621, -0.08, 13.074], [-2.203, 3.936, 13.03], [-3.906, -0.468, 14.133], [-0.759, 2.172, 14.157], [-4.61, 3.572, 14.133], [-1.573, 6.191, 14.119], [-3.895, 5.753, 14.924], [-6.923, 3.117, 14.938], [-6.162, -0.925, 14.929], [-3.088, 1.763, 15.017], [-2.332, 3.988, 15.882], [-5.396, 1.304, 15.9], [-1.543, -0.021, 15.885], [-4.643, -2.677, 15.933], [-3.85, -0.476, 16.732], [-0.792, 2.208, 16.747], [-4.647, 3.544, 16.728], [-1.551, 6.198, 16.698], [-3.107, 1.766, 17.641], [-6.158, -0.898, 17.633], [-3.848, 5.757, 17.639], [-6.943, 3.093, 17.646], [-4.623, -2.678, 18.562], [-1.554, -0.012, 18.54], [-5.409, 1.32, 18.544], [-2.311, 3.985, 18.541], [-3.869, -0.458, 19.41], [-0.767, 2.202, 19.423], [-4.624, 3.543, 19.407], [-1.562, 6.208, 19.382], [-6.927, 3.084, 20.33], [-3.862, 5.766, 20.323], [-6.176, -0.892, 20.315], [-3.085, 1.762, 20.255]]}}], "notes_on_the_results": {"notes": ["the search could add or remove atoms at the chemical potentials given, as if from a reservoir, and the interface energy includes what that gained; had the two crystals been their only source, with pure elements left over, the same cells would give 2.40 J/m², or less if those elements reacted in turn"]}, "run_times": ["structure search with the learned potential PET-MAD (173 atoms): 688 s on 16 vCPUs (AMD EPYC).", "r²SCAN relaxation in our DFT code (173 atoms): 134 s on 16 vCPUs (AMD EPYC).", "r²SCAN single point in our DFT code (173 atoms): 1,137 s on 16 vCPUs (Intel Xeon)."]}